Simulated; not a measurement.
{"material": "amorphous Si₀.₆Ho₀.₄O₁.₈ on 4H-SiC", "family": "amorphous insulators on GaN and silicon carbide", "design": {"channel": "4H-SiC", "host": "Si", "guest": "Ho", "share": 0.4, "nitrogen": 0}, "what": "one cell of amorphous Si₀.₆Ho₀.₄O₁.₈", "formula": "Ho16O72Si24", "method": "Quenched from the melt with the learned potential PET-MAD, which also gave the vibrations, and relaxed with its cell in r²SCAN (our DFT code). The gap with vibrations is from one snapshot, so its difference from the gap at rest is noisy. A gap is at Γ. It passes over one filled level for every 20 anions, and up to as many empty ones that are spread over fewer than ten atoms. The optical permittivity is from r²SCAN in VASP.", "check_against_measurements": {"summary": "Barriers for holes were compared with 18 photoemission values from three groups, mostly of simple oxides on GaN. A change of insulator within one group's values was 0.63 eV off, against 1.03 eV for predicting no change, but among the metal oxides alone it was hardly better than predicting no change. Barriers for electrons failed the same check (1.6 eV off, no better than no change), and oxynitrides, the interface's own dipole and the other properties are unchecked.", "properties": {"barrier for holes": {"bar": "missed, with an error in a change of 0.63 eV, where 0.5 was allowed and predicting no change gives 1.03", "least_change_taken_as_resolved": "0.65 eV"}}, "failed": {"barrier for electrons": "an error in a change of 1.63 eV, against a bar of 0.50 and 1.60 for predicting no change"}}, "known_limit": "Against 12 measured cases on GaN and SiC, ten of this method's conduction edges were within about 0.8 eV, as often high as low. MgO's was about 3 eV too low, and that of an oxide of Al and Ti 1.5 eV too high. So a change in the barrier for electrons between insulators was no better than predicting none. Where our DFT code holds a lanthanide's 4f shell in the core, it uses pslibrary's PAW files with an added f projector. That projector was set by agreement with VASP, so a repeat in VASP isn't wholly independent.", "caveats": ["The learned potential treated Ho as Y. DFT has Ho with its 4f shell in the core, so the edges leave out any 4f levels.", "By our own rule, a cell is partly crystallised if its cations' strongest Bragg peak is over half a perfect crystal's. Glassy ones have 0.15 to 0.4 of it, and some lie between.", "The hybrid's gaps of these glasses can miss those of real films by about 2 eV either way. Silica's is 9.9 eV against a measured 8.9 (Afanas'ev and Stesmans, 2000), and MgO's barriers on GaN are 2.3 eV for holes and 0.1 for electrons, against a measured 1.2 and 2.8 (Supardan and colleagues, 2019)."], "quench_ps": 13.8, "partly_crystallised": false, "density_g_cm3": 4.622, "optical_permittivity_zz": 2.638, "gap_ev": {"r2scan": 5.062, "hse06": 6.124, "dielectric_dependent_pbe0": 8.124, "dielectric_dependent_pbe0_with_vibrations": 7.885}, "cations": {"Ho": {"anions_around": 6.562, "median_bond_angstrom": 2.303}, "Si": {"anions_around": 4.042, "median_bond_angstrom": 1.629}}, "largest_force_left_ev_angstrom": 0.061, "structure_from_learned_potential": {"lattice_angstrom": [[11.772, 0.0, 0.0], [0.0, 11.772, 0.0], [0.0, 0.0, 11.772]], "sites_fractional": [["O", 0.4898, 0.7477, 0.645], ["O", 0.0169, 0.0449, 0.7121], ["O", 0.8482, 0.3715, 0.5808], ["Si", 0.0371, 0.6614, 0.1861], ["Ho", 0.9465, 0.1285, 0.8734], ["O", 0.5486, 0.8762, 0.2557], ["O", 0.0425, 0.0389, 0.342], ["Si", 0.3062, 0.2827, 0.3847], ["Ho", 0.4499, 0.5082, 0.3534], ["O", 0.6683, 0.8581, 0.4475], ["Ho", 0.9466, 0.8566, 0.7543], ["O", 0.3723, 0.3556, 0.2938], ["O", 0.3732, 0.6149, 0.9829], ["Ho", 0.7255, 0.4247, 0.4451], ["Ho", 0.2038, 0.7079, 0.7374], ["Ho", 0.6864, 0.0511, 0.5378], ["Si", 0.239, 0.917, 0.8685], ["O", 0.136, 0.4401, 0.6675], ["Si", 0.4016, 0.7235, 0.5416], ["O", 0.6083, 0.5997, 0.7773], ["O", 0.9946, 0.5656, 0.5156], ["O", 0.285, 0.7923, 0.5701], ["Si", 0.6675, 0.5532, 0.1746], ["Si", 0.3948, 0.6836, 0.1026], ["O", 0.2119, 0.1871, 0.6809], ["O", 0.0017, 0.0178, 0.0184], ["O", 0.7466, 0.2102, 0.7061], ["Ho", 0.8003, 0.7584, 0.3492], ["O", 0.6635, 0.6922, 0.2107], ["O", 0.0591, 0.2615, 0.2937], ["O", 0.6119, 0.5348, 0.0537], ["O", 0.8011, 0.5222, 0.1615], ["O", 0.781, 0.4203, 0.7901], ["O", 0.9516, 0.2858, 0.7659], ["O", 0.6983, 0.8729, 0.0815], ["Si", 0.1243, 0.1395, 0.289], ["Si", 0.7113, 0.9396, 0.8044], ["O", 0.1548, 0.1095, 0.1583], ["O", 0.072, 0.6094, 0.8351], ["O", 0.4148, 0.6074, 0.2092], ["O", 0.9223, 0.3361, 0.1298], ["Ho", 0.8775, 0.8767, 0.0705], ["O", 0.7541, 0.925, 0.6724], ["O", 0.4654, 0.7567, 0.4223], ["O", 0.5054, 0.7613, 0.061], ["O", 0.8709, 0.1542, 0.2531], ["Si", 0.2373, 0.158, 0.8163], ["Si", 0.3338, 0.508, 0.9027], ["O", 0.1354, 0.7088, 0.271], ["O", 0.6501, 0.2265, 0.4546], ["Si", 0.8976, 0.0399, 0.3298], ["O", 0.3324, 0.5703, 0.7774], ["O", 0.9174, 0.7266, 0.1929], ["O", 0.3534, 0.2089, 0.8713], ["O", 0.8322, 0.9568, 0.8741], ["Ho", 0.641, 0.4652, 0.8887], ["Ho", 0.4938, 0.7266, 0.8437], ["O", 0.4911, 0.9796, 0.4627], ["Ho", 0.1321, 0.8635, 0.4638], ["O", 0.4013, 0.2228, 0.4716], ["O", 0.8434, 0.0437, 0.4526], ["Si", 0.6848, 0.18, 0.8301], ["O", 0.1282, 0.1952, 0.8873], ["O", 0.1219, 0.8569, 0.8285], ["O", 0.0681, 0.7609, 0.6225], ["O", 0.2276, 0.3661, 0.4615], ["O", 0.8671, 0.7101, 0.6568], ["O", 0.5784, 0.2688, 0.8538], ["O", 0.2283, 0.9782, 0.991], ["O", 0.6325, 0.0529, 0.8176], ["Si", 0.0982, 0.1138, 0.6205], ["Si", 0.6043, 0.8069, 0.1491], ["Si", 0.54, 0.8704, 0.3946], ["Si", 0.1242, 0.004, 0.0772], ["O", 0.371, 0.5902, 0.5181], ["O", 0.0845, 0.6743, 0.0553], ["Ho", 0.3657, 0.0621, 0.5722], ["Si", 0.9637, 0.6881, 0.5587], ["O", 0.1099, 0.89, 0.154], ["Ho", 0.0739, 0.4125, 0.8323], ["O", 0.0382, 0.203, 0.5414], ["Ho", 0.309, 0.442, 0.6152], ["O", 0.2534, 0.8836, 0.3288], ["O", 0.4436, 0.4189, 0.9043], ["O", 0.0176, 0.5256, 0.2032], ["Ho", 0.681, 0.7058, 0.6317], ["Si", 0.5327, 0.2574, 0.5199], ["O", 0.3284, 0.8166, 0.8449], ["Si", 0.4448, 0.2999, 0.8281], ["O", 0.2237, 0.4393, 0.9324], ["O", 0.7791, 0.1936, 0.9245], ["O", 0.9183, 0.7477, 0.9254], ["O", 0.9516, 0.7776, 0.4509], ["O", 0.5281, 0.1539, 0.6161], ["O", 0.277, 0.0244, 0.7888], ["O", 0.8587, 0.9298, 0.2592], ["Si", 0.8323, 0.3258, 0.7081], ["O", 0.4202, 0.3331, 0.7014], ["O", 0.1762, 0.0174, 0.5541], ["O", 0.6416, 0.8267, 0.8296], ["Si", 0.2094, 0.8177, 0.2203], ["Si", 0.9201, 0.473, 0.1199], ["Ho", 0.0312, 0.3825, 0.5042], ["O", 0.2423, 0.1628, 0.3539], ["O", 0.7295, 0.6173, 0.475], ["O", 0.2975, 0.7774, 0.1244], ["Si", 0.003, 0.643, 0.9479], ["O", 0.6237, 0.4848, 0.2856], ["O", 0.8793, 0.3663, 0.3528], ["O", 0.532, 0.397, 0.5082], ["O", 0.9467, 0.5149, 0.9875], ["Si", 0.9252, 0.2802, 0.2584]]}, "structure_after_r2scan": {"lattice_angstrom": [[11.877, -0.226, 0.285], [-0.226, 11.616, -0.124], [0.285, -0.124, 11.64]], "sites_fractional": [["O", 0.4901, 0.7583, 0.6457], ["O", 0.0163, 0.0473, 0.7185], ["O", 0.8576, 0.3628, 0.5775], ["Si", 0.045, 0.6579, 0.1808], ["Ho", 0.9414, 0.1288, 0.8826], ["O", 0.5668, 0.8721, 0.2587], ["O", 0.0278, 0.0385, 0.3497], ["Si", 0.3094, 0.2708, 0.3875], ["Ho", 0.4507, 0.4812, 0.3308], ["O", 0.6723, 0.8297, 0.451], ["Ho", 0.9593, 0.8541, 0.7642], ["O", 0.3876, 0.3189, 0.2835], ["O", 0.3768, 0.6147, 0.9828], ["Ho", 0.7306, 0.4239, 0.4541], ["Ho", 0.2118, 0.7018, 0.7217], ["Ho", 0.67, 0.075, 0.5581], ["Si", 0.2424, 0.9174, 0.8616], ["O", 0.1403, 0.4431, 0.6573], ["Si", 0.3971, 0.7473, 0.548], ["O", 0.6033, 0.6012, 0.7641], ["O", 0.9886, 0.565, 0.5108], ["O", 0.3026, 0.8453, 0.5724], ["Si", 0.6767, 0.5445, 0.1706], ["Si", 0.3979, 0.6832, 0.106], ["O", 0.2033, 0.2012, 0.688], ["O", 0.0029, 0.0063, 0.0144], ["O", 0.7481, 0.2009, 0.7123], ["Ho", 0.807, 0.7428, 0.3522], ["O", 0.6761, 0.6861, 0.2059], ["O", 0.0485, 0.2653, 0.3031], ["O", 0.6169, 0.5241, 0.0533], ["O", 0.8076, 0.5127, 0.1522], ["O", 0.7793, 0.4175, 0.7869], ["O", 0.9495, 0.2848, 0.7707], ["O", 0.7104, 0.8683, 0.0732], ["Si", 0.112, 0.1421, 0.2942], ["Si", 0.7091, 0.9387, 0.804], ["O", 0.1411, 0.115, 0.1588], ["O", 0.0801, 0.6067, 0.8248], ["O", 0.4023, 0.6027, 0.2113], ["O", 0.9321, 0.3262, 0.1204], ["Ho", 0.8845, 0.8659, 0.0796], ["O", 0.7299, 0.932, 0.6646], ["O", 0.462, 0.7552, 0.4223], ["O", 0.5162, 0.7535, 0.0658], ["O", 0.8755, 0.1424, 0.2379], ["Si", 0.2312, 0.1601, 0.8169], ["Si", 0.334, 0.5062, 0.9019], ["O", 0.1396, 0.709, 0.2658], ["O", 0.6299, 0.2651, 0.5099], ["Si", 0.8851, 0.0378, 0.3308], ["O", 0.3347, 0.5685, 0.7776], ["O", 0.9263, 0.7195, 0.192], ["O", 0.3492, 0.2147, 0.8625], ["O", 0.833, 0.9581, 0.8614], ["Ho", 0.6386, 0.4739, 0.8779], ["Ho", 0.4902, 0.7262, 0.8375], ["O", 0.5147, 0.978, 0.4677], ["Ho", 0.1282, 0.875, 0.4626], ["O", 0.3848, 0.2141, 0.4886], ["O", 0.8134, 0.0649, 0.445], ["Si", 0.6847, 0.1786, 0.8425], ["O", 0.1237, 0.1921, 0.8966], ["O", 0.1284, 0.8502, 0.8244], ["O", 0.0769, 0.7583, 0.6152], ["O", 0.2404, 0.377, 0.4484], ["O", 0.8695, 0.7207, 0.6597], ["O", 0.5792, 0.2687, 0.856], ["O", 0.2299, 0.9855, 0.9847], ["O", 0.63, 0.049, 0.8359], ["Si", 0.0963, 0.1229, 0.6247], ["Si", 0.6176, 0.8004, 0.1478], ["Si", 0.5546, 0.8627, 0.3982], ["Si", 0.123, 0.0056, 0.074], ["O", 0.3207, 0.6283, 0.556], ["O", 0.0943, 0.6727, 0.0473], ["Ho", 0.3616, 0.0367, 0.5744], ["Si", 0.9648, 0.6905, 0.5574], ["O", 0.1156, 0.8907, 0.1523], ["Ho", 0.0806, 0.4085, 0.8259], ["O", 0.0386, 0.2088, 0.5459], ["Ho", 0.3176, 0.4519, 0.6085], ["O", 0.2524, 0.8933, 0.3269], ["O", 0.4438, 0.4205, 0.8946], ["O", 0.0216, 0.5202, 0.1964], ["Ho", 0.6834, 0.7243, 0.6276], ["Si", 0.4985, 0.2735, 0.5593], ["O", 0.3321, 0.8197, 0.8368], ["Si", 0.452, 0.2972, 0.8219], ["O", 0.2226, 0.4343, 0.9318], ["O", 0.7767, 0.1977, 0.9344], ["O", 0.9267, 0.7421, 0.9278], ["O", 0.9543, 0.7822, 0.4518], ["O", 0.5015, 0.1448, 0.6348], ["O", 0.2724, 0.0277, 0.7775], ["O", 0.853, 0.918, 0.2668], ["Si", 0.8364, 0.3207, 0.7072], ["O", 0.4464, 0.3384, 0.69], ["O", 0.1718, 0.0281, 0.5529], ["O", 0.6457, 0.8188, 0.8322], ["Si", 0.2136, 0.8233, 0.217], ["Si", 0.927, 0.4644, 0.1125], ["Ho", 0.0427, 0.3868, 0.502], ["O", 0.2281, 0.1601, 0.3567], ["O", 0.7409, 0.6117, 0.4809], ["O", 0.3078, 0.7838, 0.1223], ["Si", 0.0123, 0.64, 0.9423], ["O", 0.6284, 0.4782, 0.285], ["O", 0.8594, 0.3612, 0.3382], ["O", 0.4808, 0.4109, 0.5008], ["O", 0.9578, 0.5076, 0.9793], ["Si", 0.9213, 0.2746, 0.2518]]}, "run_times": ["r²SCAN and HSE06 on the channel's crystal in our DFT code (8 atoms): 8 s on 16 vCPUs (Intel Xeon).", "melt, quench and vibrations of the glass with PET-MAD, 6 runs (112 atoms): 2,403 to 2,603 s each on 4 vCPUs (AMD EPYC).", "r²SCAN relaxation of the glass in our DFT code, 6 runs (112 atoms): 119 to 552 s each on 16 vCPUs (AMD EPYC, Intel Xeon).", "levels of the glass in our DFT code, once with HSE06 and twice with dielectric-dependent PBE0, 6 runs (112 atoms): 223 to 451 s each on 16 vCPUs (AMD EPYC, Intel Xeon).", "melt and quench of the insulator on the channel with PET-MAD, 10 runs (278 atoms): 1,169 to 2,249 s each on 16 vCPUs (AMD EPYC).", "r²SCAN relaxation of the stack in our DFT code, 10 runs (374 atoms): 228 to 746 s each on 16 vCPUs (Intel Xeon)."]}